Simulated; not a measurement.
{"formula": "RbCuPuS3", "space_group": "Cmcm", "property": "magnetic ordering temperature, exchange couplings and magnons", "method": {"name": "r²SCAN+rVV10 fit to collinear orders' energies, with a classical Monte Carlo", "program": "The DFT code and UppASD 6.0.2", "known_error": "Our tests had too few crystals with such spins to give its error."}, "notes": ["These values belong to the calculated collinear order, which may well not be the real one, and another order would have others.", "The couplings are from the energies of collinear orders, with the relaxed crystal held. 12 runs were made, in cells of up to 24 atoms. The k-meshes have 32 to 80 points.", "The Curie–Weiss temperature is much rougher than an ordering temperature, and can have the wrong sign where couplings compete.", "With the same couplings, quantum spins S would have mean-field and Curie–Weiss temperatures (S + 1)/S times as large as these classical ones.", "The remaining notes are on the crystal's structure and ground state.", "A partly filled 5f shell has several states in r²SCAN, and a calculation can end in one that is up to 0.1 eV per atom above the lowest, with another gap and another ranking of the magnetic orders.", "r²SCAN puts the filled 5f levels of plutonium too high and the empty ones too low, so the real gap may be much wider than r²SCAN's.", "r²SCAN+rVV10 can choose the wrong magnetic order, or give one to a crystal that really has none."], "caution": "Some of these results are doubtful; see the notes after them.", "structure": {"cell": {"a": 3.985, "b": 14.242, "c": 10.271}, "sites": [["Rb", "4c", 0, 0.2587, 0.25], ["Cu", "4c", 0, 0.5359, 0.25], ["Pu", "4a", 0, 0, 0], ["S", "4c", 0, 0.9439, 0.25], ["S", "8f", 0, 0.3801, 0.5605]], "relaxed_in": "r²SCAN+rVV10", "starting_structure": "a calculated one from the Alexandria database"}, "values": {"curie_temperature_K": null}, "ground_state": {"method": "r²SCAN+rVV10", "program": "dft", "energy_above_hull_meV_per_atom": 0, "magnetic_order": "ferromagnetic", "kind_of_order_is_decided_in_this_method": false}, "notes_on_the_results": {"notes": ["Because of the f moments of Pu, none of the figures below is given as a value.", "They are fitted to E = −Σ J e·e over pairs of unit vectors, so a positive J favours parallel spins. There are 4 couplings, out to 7.4 Å, which take in those of longer bonds. Of the couplings, 1 is too small to tell from none, and taken as none. The model lacks a coupling between spins two steps apart along a row of neighbours, at 8.0 Å, which no order in a merely doubled cell can show. The fit misses the energies by 0.46 meV per spin, where those energies span 38 meV per spin. So large a misfit could hide weak couplings that matter, so the results are rough. The spins are Pu 4.0 μB, by the orders' net moments. Spin–orbit coupling is left out, and the functional describes the f moments of Pu badly, so what follows may be far from the truth.", "The chief couplings in meV, each with the first atom's number of such neighbours: Pu–Pu +6.8 (2 at 3.99 Å), +11.8 (2 at 5.14 Å), +0.9 (4 at 6.50 Å).", "All of one atom's couplings add up to: Pu +40.9 meV.", "In the model this order is stable against every small turn, so no spiral, canting or other order lies lower. But the coupling that the model lacks, two steps along a row, can turn such an order into a spiral, and usually lowers the ordering temperature. So a spiral isn't ruled out for the crystal.", "In a classical Monte Carlo (UppASD) it orders at 68 K, against 158 K in mean field. In one direction its order has next to no stiffness, since its layers or chains are hardly coupled or since couplings cancel, and a lone layer or chain of such spins never quite orders. So the Monte Carlo's figure is only an estimate: the temperature at which the order spreads across the finite sample that was simulated, or across one of its layers. Whether and where the real crystal orders would depend on its anisotropy and on quantum fluctuations, which are left out. The Curie–Weiss temperature is +158 K for these classical spins.", "Magnons, by UppASD's linear spin-wave theory without anisotropy: their band is 37 meV wide, and some spins twist almost freely, at least in one direction, so no stiffness is given for the long waves.", "The remaining notes are on the crystal's structure and ground state.", "The ground state's moments on plutonium are the spins alone, without the orbital moments that spin–orbit coupling brings. The real moments on plutonium, and their order, may be quite different, or they may vanish.", "The magnetic order is undecided, since the lowest states are too close to rank with confidence."]}, "run_times": {"this_property": ["r²SCAN+rVV10 single point, 11 runs (spin-polarised): from 65 s (24 atoms, 40 k-points) to 4.0 min (24 atoms, 45 k-points) on 16 vCPUs, summing to 20 min.", "r²SCAN+rVV10 single point (12 atoms, 80 k-points, spin-polarised): 2.2 min on 4 vCPUs (Intel Xeon).", "UppASD, classical Heisenberg Monte Carlo temperature scan with the model's ground state and spin waves (2 spins and 8 couplings per cell, supercells of some thousands of spins): 22 s on 16 vCPUs (AMD EPYC).", "Together these used 5.7 vCPU-hours."]}}